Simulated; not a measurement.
{"formula": "C15H11BF2N2", "space_group": "C2/c", "property": "electric field gradients and quadrupole couplings", "method": {"name": "r²SCAN+rVV10", "program": "dft", "known_error": "In our tests on 74 crystals, 83 quadrupole couplings of various elements lay typically 10% from the measured ones, and within 25% four times in five, though small ones can be far off."}, "notes": ["The gradients are for atoms at rest. Vzz is the tensor's principal value of largest size. A coupling is the size of eQVzz/h, for the isotope's tabulated quadrupole moment Q (Stone, IAEA, INDC(NDS)-0833, 2021). A site's number counts its element's sites in the structure's order.", "Our tests had no ²H, and no ¹⁴N in a molecule. Where water or a CH₃, NH₃ or NH₄ group turns, a measured coupling is an average, and can be far smaller."], "caution": "Some of these results are doubtful; see the notes after them.", "structure": {"cell": {"a": 6.16, "b": 20.324, "c": 9.887, "beta": 102.11}, "sites": [["C", "4e", 0, 0.0184, 0.25], ["C", "4e", 0, 0.1558, 0.25], ["C", "4e", 0, 0.9458, 0.25], ["C", "8f", 0.0226, 0.3796, 0.4389], ["C", "8f", 0.1046, 0.4341, 0.1103], ["C", "8f", 0.1092, 0.3243, 0.1062], ["C", "8f", 0.1598, 0.0533, 0.1974], ["C", "8f", 0.1595, 0.1217, 0.1971], ["C", "8f", 0.1888, 0.0888, 0.8153], ["H", "4e", 0, 0.209, 0.25], ["H", "8f", 0.0614, 0.4854, 0.0975], ["H", "8f", 0.0701, 0.2731, 0.0848], ["H", "8f", 0.1896, 0.3783, 0.5002], ["H", "8f", 0.2847, 0.1482, 0.1565], ["H", "8f", 0.2815, 0.0265, 0.1545], ["B", "4e", 0, 0.7971, 0.25], ["N", "8f", 0.192, 0.157, 0.8198], ["F", "8f", 0.0687, 0.2425, 0.6519]], "relaxed_in": "r²SCAN+rVV10", "starting_structure": "a measured one from the Crystallography Open Database"}, "values": {"sites": {"C1": {"Vzz_1e21_V_per_m2": 2.2, "asymmetry": 0.71}, "C2": {"Vzz_1e21_V_per_m2": 3.26, "asymmetry": 0.06}, "C3": {"Vzz_1e21_V_per_m2": 3.86, "asymmetry": 0.1}, "C4": {"Vzz_1e21_V_per_m2": 1.94, "asymmetry": 0.31}, "C5": {"Vzz_1e21_V_per_m2": 2.49, "asymmetry": 0.26}, "C6": {"Vzz_1e21_V_per_m2": -2.79, "asymmetry": 0.84}, "C7": {"Vzz_1e21_V_per_m2": 2.81, "asymmetry": 0.23}, "C8": {"Vzz_1e21_V_per_m2": 3.22, "asymmetry": 0.05}, "C9": {"Vzz_1e21_V_per_m2": -1.91, "asymmetry": 0.4}, "H1": {"Vzz_1e21_V_per_m2": 2.92, "asymmetry": 0.07, "isotope": "2H", "quadrupole_coupling_size_MHz": 0.201, "highest_NQR_line_MHz": 0.155}, "H2": {"Vzz_1e21_V_per_m2": 3.01, "asymmetry": 0.04, "isotope": "2H", "quadrupole_coupling_size_MHz": 0.208, "highest_NQR_line_MHz": 0.158}, "H3": {"Vzz_1e21_V_per_m2": 2.9, "asymmetry": 0.06, "isotope": "2H", "quadrupole_coupling_size_MHz": 0.2, "highest_NQR_line_MHz": 0.153}, "H4": {"Vzz_1e21_V_per_m2": 2.96, "asymmetry": 0.06, "isotope": "2H", "quadrupole_coupling_size_MHz": 0.204, "highest_NQR_line_MHz": 0.156}, "H5": {"Vzz_1e21_V_per_m2": 2.82, "asymmetry": 0.06, "isotope": "2H", "quadrupole_coupling_size_MHz": 0.195, "highest_NQR_line_MHz": 0.149}, "H6": {"Vzz_1e21_V_per_m2": 2.93, "asymmetry": 0.06, "isotope": "2H", "quadrupole_coupling_size_MHz": 0.203, "highest_NQR_line_MHz": 0.155}, "B": {"Vzz_1e21_V_per_m2": 0.148, "asymmetry": 0.97, "Vzz_axis": "at 35° to its shortest bond (to F)", "isotope": "11B", "quadrupole_coupling_size_MHz": 0.145, "highest_NQR_line_MHz": 0.083}, "N": {"Vzz_1e21_V_per_m2": 3.75, "asymmetry": 0.3, "isotope": "14N", "quadrupole_coupling_size_MHz": 1.85, "highest_NQR_line_MHz": 1.53}, "F": {"Vzz_1e21_V_per_m2": 14.8, "asymmetry": 0.05}}}, "ground_state": {"method": "r²SCAN+rVV10", "program": "dft", "energy_above_hull_meV_per_atom": 201, "magnetic_order": "none"}, "notes_on_the_results": {"notes": ["By Löwdin's projections, B's p orbital along the axis of Vzz holds 0.50 electrons, and the two across it 0.60 each on average. These counts move charge from anions to cations, so they compare only between sites with like neighbours, and to about 0.03 electron. In our tests an imbalance of under 0.2 electron followed the gradient poorly.", "Where the asymmetry is near 1, Vzz's sign and axis say little.", "The remaining notes are on the crystal's structure and ground state.", "In our tests on crystals of molecules, so narrow a gap in r²SCAN+rVV10 was typically 25 to 40% narrower than HSE06's, which may itself be too narrow."]}, "run_times": {"this_property": ["r²SCAN+rVV10 single point with electric field gradients (62 atoms, 60 k-points): 15 s on 16 vCPUs (AMD EPYC).", "r²SCAN+rVV10 single point (62 atoms, 60 k-points): 36 s on 16 vCPUs (Intel Xeon).", "Together these used 14 vCPU-minutes."]}}